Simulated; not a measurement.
{"formula": "La2Ni2Zn3Al", "space_group": "Cm", "property": "optical response and colour of a metal", "method": {"name": "r²SCAN", "program": "dft", "known_error": "In our tests on 21 metals, its reflectance near 633 nm missed the measured one by 4 percentage points in the median, but by 19 to 28 in copper, TiN and AuAl₂, and in an earlier test by 38 in VN."}, "notes": ["The spectrum is that of independent particles, without local fields or spin–orbit coupling. The free electrons' damping isn't calculated, but taken as 0.1 eV. The transitions between bands are smeared by 0.1 eV, and their lifetimes, which would smooth peaks and dips, are left out.", "A reflectance is a flat surface's at normal incidence, and the colour is that of its mirror reflection in daylight. They and ε are means over polarisations. The film is free-standing and has that mean ε, and the sunlight is AM1.5G. The sphere is far smaller than the wavelength, and a value for a range is a mean over photon energy.", "r²SCAN misplaces the f levels of La, so the transitions from or to them are unreliable.", "The lowest plasmon is taken as the first energy at which ε₁ rises through zero with an ε₂ under 2, or under 5 if that zero is sharp. The strongest peak of energy loss can lie far higher. Over 8 eV ε₁ often grazes zero, so the plasmon can be many eV wide, and another zero could have counted. Its energy hasn't been tested against measurement."], "values": {"unscreened_plasma_energy_of_free_electrons_eV": 3.22, "least_unscreened_plasma_energy_over_polarisations_eV": 2.57, "polarisation_of_plasmon_and_onset": "in the direction in which the crystal conducts best", "lowest_plasmon_eV": 13.05, "interband_onset_eV": null, "reflectance_percent": {"450 nm": 57, "550 nm": 56, "633 nm": 54, "650 nm": 54}, "permittivity_at_633_nm": {"ε1": 2.0, "ε2": 24}, "interband_ε2": {"0.5 eV": 52, "0.75 eV": 48, "1 eV": 33, "1.25 eV": 28, "1.5 eV": 24, "2 eV": 24, "3 eV": 14, "5 eV": 6.3}, "colour_CIELAB": {"L*": 80, "a*": -1, "b*": -1, "C*": 2}, "sunlight_absorbed_by_an_opaque_piece_percent": 41, "daylight_through_a_10_nm_film_percent": 19, "width_of_hyperbolic_range_eV": 0.0, "absorption_of_a_small_sphere_in_water_um2_per_um3": {"400 to 700 nm": 14, "700 to 1350 nm": 5.5}, "mean_interband_ε2_from_800_to_2500_nm": 36}, "structure": {"cell": {"a": 9.773, "b": 4.165, "c": 7.312, "beta": 90.02}, "sites": [["La", "2a", 0, 0, 0], ["La", "2a", 0.1052, 0, 0.4909], ["Ni", "2a", 0.2637, 0, 0.9838], ["Ni", "2a", 0.8349, 0, 0.4951], ["Zn", "2a", 0.3855, 0, 0.2965], ["Zn", "2a", 0.3905, 0, 0.6837], ["Zn", "2a", 0.7175, 0, 0.1863], ["Al", "2a", 0.7196, 0, 0.7985]], "relaxed_in": "r²SCAN", "starting_structure": "a calculated one from the Open Quantum Materials Database"}, "ground_state": {"method": "r²SCAN", "program": "dft", "energy_above_hull_meV_per_atom": 17, "magnetic_order": "none"}, "notes_on_the_results": {"notes": ["The free electrons' plasma energy is 3.22 eV (3.7 along b, 3.3 along c and 2.6 along a). The plasmon is given for light polarised in the direction in which the crystal conducts best. That polarisation's ε₁ first rises through zero at 2.02 eV, but with an ε₂ of 18 that is too damped to count as a plasmon. The lowest zero that is sharp, or has little loss, is the plasmon at 13.05 eV.", "For light polarised in the direction in which the crystal conducts best, the ε₂ of the transitions between bands is already over 1 at 0.3 eV, the lowest energy that is looked at, so no onset is given. A clear window, in which it stays under 1 just above the plasmon, is looked for only where the plasmon lies under 5 eV.", "At 633 nm, by axis, ε is −0.36 + 17i along b, 0.48 + 34i nearly perpendicular to the bc plane and 5.8 + 20i at 7° from c. Depending on the polarisation, the reflectance runs from 49 to 62%, a contrast of 13 points.", "The absorption of a small sphere of it in water has no strong, clear peak between 0.5 and 5 eV, but rises to 83 μm² per μm³ by 5 eV. The sphere's plasmon needs ε₁ near −3.5 and a small ε₂.", "From 0.33 eV to 2.57 eV, ε₁ is negative for one polarisation and positive for another. But to count as hyperbolic it has to be larger in size than ε₂ in both, and no such range is 0.05 eV wide. Within that stretch it comes nearest at 0.63 eV, where ε is −23 + 40i along c and 23 + 56i along a."]}, "run_times": {"this_property": ["r²SCAN single point with independent-particle optics (8 atoms, 432 k-points, 216-point k-mesh for the optics, 127 bands, k·p interpolation between the k-points): 2.3 min on 4 vCPUs (AMD EPYC)."]}}